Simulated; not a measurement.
{"formula": "C22H10Cl2F2O4", "space_group": "P2_1/c", "property": "orbital make-up of the electronic states", "method": {"name": "r²SCAN+rVV10, with Löwdin's projections of the states", "program": "our DFT code", "known_error": "In our tests on 61 crystals, our DFT code and VASP agreed within 0.05 eV on a centre and 1 point on a share nine times in ten, but another choice of orbitals often changes a share by 10 to 60% of itself, and typically moves a centre by 0.1 eV, or by 0.3 for an early metal's d and 0.7 for a metal's p."}, "notes": ["Our DFT code projects the states on free atoms' orbitals, made orthogonal by Löwdin's method, and our own script averages over energy, so counts and shares are approximate.", "A shell's centre is the mean energy of the middle 80% of its filled states, over all its element's atoms, and its marks are the means around their 10% and 90% points. Its count includes its share of the bonds, so a formally empty shell has one too.", "What a shell has below the lowest energy that is counted, as in the 2s bands of N, O and F, is left out, so its count can be short.", "Energies are from the valence-band top, and states are counted down to −12 eV. A shell may have gaps between its marks, so its centre is a mean and needn't be a level. Weight in a distant band can pull a mark far out, and the centre too.", "The shares of the highest filled and the lowest empty state are means over any states that are degenerate with them. Those within 0.3 eV can differ, since a flatter band nearby can outweigh that state.", "The rest of the states lies in shells that aren't named, such as most elements' outer s, or in no orbital, as between the atoms.", "The remaining notes are on the crystal's structure and ground state.", "In a crystal of molecules, the gap in r²SCAN+rVV10 was typically 35 to 45% narrower than by G₀W₀ in our tests."], "values": {"filled_shells": {"C 2p": {"electrons_per_atom": 2.6, "centre_eV": -4.71, "lower_mark_eV": -9.3, "upper_mark_eV": -0.6}, "H 1s": {"electrons_per_atom": 0.7, "centre_eV": -5.44, "lower_mark_eV": -9.4, "upper_mark_eV": -2.6}, "O 2p": {"electrons_per_atom": 4.5, "centre_eV": -3.83, "lower_mark_eV": -8.3, "upper_mark_eV": -1.0}, "Cl 3p": {"electrons_per_atom": 5.1, "centre_eV": -2.16, "lower_mark_eV": -5.6, "upper_mark_eV": -0.9}, "F 2p": {"electrons_per_atom": 5.3, "centre_eV": -5.18, "lower_mark_eV": -8.4, "upper_mark_eV": -2.3}}, "shares_within_0.3_eV_of_the_valence_band_top_percent": {"C 2p": 77, "F 2p": 9, "Cl 3p": 8, "O 2p": 5, "the rest": 1}, "shares_within_0.3_eV_of_the_conduction_band_bottom_percent": {"C 2p": 71, "O 2p": 21, "Cl 3p": 4, "the rest": 4}, "shares_of_the_highest_filled_state_percent": {"C 2p": 77, "F 2p": 10, "O 2p": 6, "Cl 3p": 5, "the rest": 1}, "shares_of_the_lowest_empty_state_percent": {"C 2p": 71, "O 2p": 21, "Cl 3p": 4, "the rest": 4}}, "structure": {"cell": {"a": 12.709, "b": 5.993, "c": 11.513, "beta": 97.12}, "sites": [["C", "4e", 0.0073, 0.1831, 0.0687], ["C", "4e", 0.0389, 0.1292, 0.6474], ["C", "4e", 0.0933, 0.627, 0.4839], ["C", "4e", 0.0978, 0.0618, 0.0535], ["C", "4e", 0.1915, 0.1777, 0.1194], ["C", "4e", 0.2387, 0.667, 0.7379], ["C", "4e", 0.2674, 0.0439, 0.2021], ["C", "4e", 0.3072, 0.7114, 0.3175], ["C", "4e", 0.3648, 0.1347, 0.248], ["C", "4e", 0.4029, 0.6935, 0.8616], ["C", "4e", 0.4334, 0.0172, 0.3288], ["H", "4e", 0.1622, 0.7258, 0.4705], ["H", "4e", 0.1623, 0.7378, 0.7056], ["H", "4e", 0.2866, 0.5463, 0.3455], ["H", "4e", 0.3874, 0.2015, 0.7203], ["H", "4e", 0.5085, 0.0875, 0.3666], ["O", "4e", 0.0124, 0.0204, 0.3188], ["O", "4e", 0.1464, 0.1451, 0.6804], ["Cl", "4e", 0.2638, 0.1873, 0.5099], ["F", "4e", 0.4688, 0.6903, 0.4395]], "relaxed_in": "r²SCAN+rVV10", "starting_structure": "a measured one from the Crystallography Open Database"}, "ground_state": {"method": "r²SCAN+rVV10", "program": "our DFT code", "energy_above_hull_meV_per_atom": 281, "magnetic_order": "none"}, "run_times": {"this_property": ["Our DFT code, r²SCAN+rVV10 single point with density of states (80 atoms, 45 k-points, 250-point k-mesh for the density of states): 3.6 min on 16 vCPUs (Intel Xeon)."]}}